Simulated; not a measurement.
{"formula": "Cu7Ag", "space_group": "I4/mmm", "property": "Raman spectrum", "method": {"name": "harmonic modes at Γ, from force constants by perturbation theory in r²SCAN", "program": "The DFT code, with our own scripts for the modes and their symmetries", "known_error": "In our tests on 8 metals, half of 23 measured Raman lines were met within 2.1%, but three were 13 to 15% off."}, "notes": ["The lines' areas aren't calculated.", "The k-points can move a metal's low modes far: in our tests a denser mesh raised one by half in one metal, and made a large imaginary one real in another."], "caution": "Some of these results are doubtful; see the notes after them.", "structure": {"cell": {"a": 3.659, "c": 14.571}, "sites": [["Cu", "2a", 0, 0, 0], ["Cu", "4e", 0, 0, 0.2501], ["Cu", "8g", 0, 0.5, 0.1314], ["Ag", "2b", 0, 0, 0.5]], "relaxed_in": "r²SCAN", "starting_structure": "a calculated one from the Open Quantum Materials Database"}, "values": {"lines_allowed_by_symmetry": 6, "strongest_line_cm-1": null, "strongest_line_percent_of_area": null, "strongest_line_efficiency_1e-9_per_cm_per_sr": null, "total_efficiency_1e-9_per_cm_per_sr": null, "lines": [{"frequency_cm-1": 122, "symmetry": "Eg", "kinetic_energy_and_motion": "Cu 100%"}, {"frequency_cm-1": 163, "symmetry": "Eg", "kinetic_energy_and_motion": "Cu 100%"}, {"frequency_cm-1": 174, "symmetry": "B1g", "kinetic_energy_and_motion": "Cu 100%"}, {"frequency_cm-1": 178, "symmetry": "A1g", "kinetic_energy_and_motion": "Cu 100%"}, {"frequency_cm-1": 183, "symmetry": "A1g", "kinetic_energy_and_motion": "Cu 100%"}, {"frequency_cm-1": 229, "symmetry": "Eg", "kinetic_energy_and_motion": "Cu 100%"}], "optical_modes_by_where_symmetry_allows_them": {"Raman": "2A1g + B1g + 3Eg", "infrared": "3A2u + 4Eu", "neither Raman nor infrared": "B2u"}}, "ground_state": {"method": "r²SCAN", "program": "dft", "energy_above_hull_meV_per_atom": 55, "magnetic_order": "none"}, "notes_on_the_results": {"notes": ["In r²SCAN the crystal has no gap, so any laser would be in resonance.", "A separate calculation of its harmonic spectrum, by frozen waves, found no imaginary mode at its own wavevectors."]}, "run_times": {"this_property": ["r²SCAN DFPT Γ-point phonons with their ground state (8 atoms, 1,125 k-points): 61 min on 16 vCPUs (Intel Xeon)."]}}